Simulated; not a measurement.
{"formula": "CaAg2MnBr6", "space_group": "R-3", "property": "magnetic ground state among collinear orders", "method": {"name": "r²SCAN+U+rVV10 (U = 1.7 eV on Mn)", "program": "dft", "known_error": "On oxides and halides with a U in our tests, it told rightly whether a magnet has a net moment or is an antiferromagnet in 158 of 184, missed measured ordered moments by 0.3 μB on average, and gave an order to 10 of 11 that really have none. Its competing phases and elements may have used any of our builds. Put on one zero, their energies agreed within 0.13 meV per atom in nine of ten, but about one magnetic run in fifty ended in another state."}, "notes": ["The moments are spins alone, and a site's is that within a sphere whose radius is about 0.4 of its atom's shortest bond.", "In our tests on five chlorides and bromides, the gap in r²SCAN with a U was up to 1.5 eV too narrow."], "caution": "Some of these results are doubtful; see the notes after them.", "values": {"magnetic_order": "antiferromagnetic", "kind_of_order_is_decided_in_this_method": false, "net_moment_μB_per_formula_unit": 0.0, "site_moments_μB": {"Mn": [4.57, -4.57]}, "list_of_orders": [{"order": "the ground state's order (spins opposed in 2/3 of the Mn–Mn pairs at 6.98 Å and 1/3 at 7.66 Å)", "energy_meV_per_magnetic_atom": -0.4}, {"order": "spins opposed in 2/3 of the Mn–Mn pairs at 6.98 Å and 2/3 at 7.66 Å", "energy_meV_per_magnetic_atom": -0.4}, {"order": "spins opposed in none of the Mn–Mn pairs at 6.98 Å and all at 7.66 Å", "energy_meV_per_magnetic_atom": -0.3}, {"order": "parallel spins", "energy_meV_per_magnetic_atom": 0}]}, "structure": {"cell": {"a": 6.983, "c": 19.555}, "sites": [["Ag", "6c", 0, 0, 0.1811], ["Ca", "3a", 0, 0, 0], ["Mn", "3b", 0, 0, 0.5], ["Br", "18f", 0.0129, 0.3593, 0.247]], "relaxed_in": "r²SCAN+U+rVV10 (U = 1.7 eV on Mn)", "starting_structure": "a calculated one from the Alexandria database"}, "ground_state": {"method": "r²SCAN+U+rVV10", "program": "dft", "energy_above_hull_meV_per_atom": 33}, "notes_on_the_results": {"notes": ["By their coarse meshes of k-points, the list's energies can be several meV off.", "The lowest orders that were compared lie within 1 meV per magnetic atom of each other, so in this method the crystal would order only below about 10 K, if at all, unless other pairs of spins couple more strongly.", "The magnetic order is undecided, since the lowest states are too close to rank with confidence. One of them has a net moment of 5.0 μB per formula unit, and the values are for another. Spins are opposed in 2/3 of the Mn–Mn pairs at 6.98 Å and in 1/3 at 7.66 Å. The spins form alternating (101) layers, 5.8 Å apart. With its spins parallel, the net moment is 5.00 μB per formula unit, which counts the spin outside the spheres too.", "This is the lowest state found from four collinear starts. The list's distances and energies, per Mn, are from rougher runs with fewer k-points, on the structure relaxed from parallel spins. With the full k-points, and relaxed only where that promised a gain, this state lies 0.4 meV per Mn below parallel spins. Relaxing this order promised next to no gain, so its structure is the one to which the parallel start relaxed. The gap depends on the order: in r²SCAN+U+rVV10 and on the same k-points, another state, with a net moment of 5.0 μB per formula unit, has a gap that is 0.12 eV narrower."]}}